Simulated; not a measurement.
{"formula": "Ba3Fe2WO9", "space_group": "P-3m1", "property": "electric field gradients and quadrupole couplings", "method": {"name": "r²SCAN+U (U = 2.5 eV on Fe and 3 eV on W)", "program": "dft", "known_error": "In our tests on 74 crystals, none a known magnet or with a U, 83 quadrupole couplings lay typically 10% from the measured ones, but small ones can be far off, and in four salts with nearly degenerate d orbitals Fe's Mössbauer splittings were mostly 1.6 to 3 times too large."}, "notes": ["The gradients are for atoms at rest. Vzz is the tensor's principal value of largest size. A coupling is the size of eQVzz/h, for the isotope's tabulated quadrupole moment Q (Stone, IAEA, INDC(NDS)-0833, 2021). A site's number counts its element's sites in the structure's order.", "Spin–orbit coupling is left out, which can move the gradients at and beside W. In our tests it moved some heavy elements' by next to nothing, and Bi's in Bi₂Se₃ by over half.", "We haven't compared a gradient at W with measurement, so the known error doesn't cover it.", "The gradients are those of the magnetic state, whose order, uneven filling of the orbitals or slight distortion can give a site a gradient or an asymmetry that the structure's symmetry forbids. Where it makes a site's atoms differ, the largest is given. An NQR line leaves out the hyperfine field of that order, which would split it.", "The remaining notes are on the crystal's structure and ground state.", "In our tests on oxides, the gap in r²SCAN with a U missed measured ones by 0.5 eV on average, and was about as often too wide as too narrow.", "r²SCAN+U can choose the wrong magnetic order, or give one to a crystal that really has none."], "values": {"sites": {"Ba1": {"Vzz_1e21_V_per_m2": 3.33, "asymmetry": 0.0, "isotope": "137Ba", "quadrupole_coupling_size_MHz": 19.0, "highest_NQR_line_MHz": 9.5}, "Ba2": {"Vzz_1e21_V_per_m2": -1.04, "asymmetry": 0.0, "isotope": "137Ba", "quadrupole_coupling_size_MHz": 5.93, "highest_NQR_line_MHz": 2.97}, "Fe": {"Vzz_1e21_V_per_m2": 1.66, "asymmetry": 0.0}, "W": {"Vzz_1e21_V_per_m2": 1.01, "asymmetry": 0.0}, "O1": {"Vzz_1e21_V_per_m2": 6.56, "asymmetry": 0.03, "Vzz_axis": "towards a neighbouring Fe", "isotope": "17O", "quadrupole_coupling_size_MHz": 4.06, "highest_NQR_line_MHz": 1.22}, "O2": {"Vzz_1e21_V_per_m2": 3.38, "asymmetry": 0.02, "Vzz_axis": "towards a neighbouring W", "isotope": "17O", "quadrupole_coupling_size_MHz": 2.09, "highest_NQR_line_MHz": 0.628}}}, "structure": {"cell": {"a": 5.712, "c": 7.024}, "sites": [["Ba", "1a", 0, 0, 0], ["Ba", "2d", "1/3", "2/3", 0.3281], ["Fe", "2d", "1/3", "2/3", 0.8524], ["W", "1b", 0, 0, 0.5], ["O", "3e", 0.5, 0, 0], ["O", "6i", 0.1598, 0.8402, 0.6579]], "relaxed_in": "r²SCAN+U (U = 2.5 eV on Fe and 3 eV on W)", "starting_structure": "a calculated one from the Alexandria database"}, "ground_state": {"method": "r²SCAN+U", "program": "dft", "energy_above_hull_meV_per_atom": 0, "magnetic_order": "antiferromagnetic"}, "notes_on_the_results": {"notes": ["By Löwdin's projections, O1's p orbital along the axis of Vzz holds 1.62 electrons, and the two across it 1.73 each on average; O2's p orbital along the axis of Vzz holds 1.63 electrons, and the two across it 1.68 each on average. These counts move charge from anions to cations, so they compare only between sites with like neighbours, and to about 0.03 electron. In our tests an imbalance of under 0.2 electron followed the gradient poorly."]}, "run_times": {"this_property": ["r²SCAN+U single point with electric field gradients (15 atoms, 243 k-points, spin-polarised): 23 s on 16 vCPUs (AMD EPYC).", "r²SCAN+U single point (15 atoms, 243 k-points, spin-polarised): 25 s on 16 vCPUs (AMD EPYC).", "Together these used 13 vCPU-minutes."]}}